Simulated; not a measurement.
{"formula": "SrMg2N2", "space_group": "P-3m1", "property": "point defect", "of": {"defect": "Sr vacancy"}, "method": {"name": "HSE06 supercell at one k-point, with the atoms held where r²SCAN left them after a search in PBEsol, and corrected for its size", "program": "VASP 6.6.1, with our DFT code for the band gap and the permittivities, and pydefect 0.10.1 for the correction", "known_error": "This sort of defect wasn't checked systematically, but donors' levels deeper than 0.1 eV were 0.3 eV from measured ones on average, and anion vacancies' 0.5 eV; it binds localised holes less deeply than our study in r²SCAN, by up to 2 eV in the widest gaps."}, "notes": ["Charges from +2 to −2 were calculated, in a supercell of 60 atoms whose images lie 9.6 Å apart. There, at one mean-value k-point, away from Γ, VASP relaxed eight defect structures with PBEsol, and then, with r²SCAN, the best at each charge that the defect held. A relaxation stops, often at its first step in the second functional, once it is predicted to gain under 4 meV more in the first or 8 meV in the second, and that gain is counted. One that runs out of steps may have up to 50 meV left. The size correction (after Kumagai and Oba) uses a static permittivity of 14.4 to 19.1 by axis.", "At a charge of 0 or above, the vacancy's holes can bond the anions around it in many ways. So further starting structures brought those anions together, or moved one towards the empty site. The most promising new structures, if any, were also relaxed in r²SCAN, and count where it finds them clearly lower. A still lower one isn't ruled out.", "The remaining notes are on the crystal's structure and ground state.", "The gap in r²SCAN is typically 20 to 30% too narrow, by our tests."], "caution": "Some of these results are doubtful; see the notes after them.", "values": {"host_band_gap_eV": 2.91, "stable_charges": [0, -1, -2], "further_charges_may_be_stable": true, "transition_levels": [{"charges": "0/-1", "above_valence_band_eV": null, "below_conduction_band_eV": null}, {"charges": "-1/-2", "above_valence_band_eV": 0.45, "below_conduction_band_eV": 2.46}]}, "structure": {"cell": {"a": 3.612, "c": 6.346}, "sites": [["Sr", "1a", 0, 0, 0], ["Mg", "2d", "1/3", "2/3", 0.3694], ["N", "2d", "1/3", "2/3", 0.7195]], "relaxed_in": "r²SCAN", "starting_structure": "a calculated one from the Materials Project"}, "ground_state": {"method": "r²SCAN", "program": "our DFT code", "energy_above_hull_meV_per_atom": 0, "magnetic_order": "none"}, "notes_on_the_results": {"notes": ["VASP then ran HSE06 on two of the defect's structures and on the perfect cell, with the atoms held. Those are the states that were stable in r²SCAN or might become so, and the hybrid hasn't tested any other charge. The valence-band top is the perfect cell's highest level, moved by r²SCAN's step from its k-point to the true top, and the gap of 2.9 eV is HSE06's by our DFT code.", "As the Fermi level rises through the gap, the defect's charge goes from 0 to −1, then −2. (0/−1) isn't settled: at a charge of 0, a further hole may well be held like the one before it, but this method can't show by how much. (−1/−2) lies 0.45 eV above the valence-band top and 2.46 eV below the conduction-band bottom. It isn't known whether the defect can turn positive.", "Counting from the valence-band top, the study from r²SCAN's energies, in the same gap, has (0/−1) not settled; (−1/−2) at 0.61 eV. That study's energy at a charge of −1 isn't plain r²SCAN's, whose self-interaction tends to spread a carrier. The trapped hole's energy is taken from its orbital, as calculated in the same structure without that carrier.", "At a charge of −2, its 6 nearest N (at first 2.74 Å away) move about 0.15 Å outwards, and its 6 nearest Mg (at first 3.14 Å away) move about 0.15 Å inwards. At a charge of −1, with one unpaired electron and 57% of the atoms' spin on one N, its 6 nearest N (at first 2.74 Å away) move about 0.15 Å outwards, and its 6 nearest Mg (at first 3.14 Å away) move about 0.1 Å inwards.", "With self-interaction taken out, the study in r²SCAN traps a hole 0.61 eV from the valence-band top, at a charge of −1. Methods can differ by half an eV or more on such a carrier, even on one structure.", "HSE06 often makes so wide a gap too narrow, by a few tenths of an eV or, in the widest, by over 2 eV, so levels may lie further from one edge or both than is given, and one just inside the true gap may be missed."]}, "run_times": {"this_property": ["Our DFT code, r²SCAN single point (5 atoms, 196 k-points): 7 s on 4 vCPUs (Intel Xeon).", "Our DFT code, HSE06 single point with band energies (5 atoms, 196 k-points, bands at 3 k-points): 18 s on 16 vCPUs (AMD EPYC).", "Our DFT code, r²SCAN single point with band energies (5 atoms, 288 k-points, bands at 4 k-points): 7 s on 4 vCPUs (Intel Xeon).", "Our DFT code, r²SCAN DFPT Γ-point phonons, permittivity and Born charges with their ground state (5 atoms, 243 k-points, further k-points of its own for the field's response): 26 s on 4 vCPUs (AMD EPYC).", "pydefect, finite-size charge corrections, 10 runs: 2 to 5 s each on 4 vCPUs, summing to 27 s.", "Its runs, timed or not, include those on the perfect crystal, and the semilocal search for the defect's structures."]}}